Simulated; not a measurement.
{"formula": "Mg2Si2AsP3", "space_group": "C2", "property": "point defect", "of": {"defect": "C on As's site"}, "method": {"name": "HSE06 supercell at one k-point, with the atoms held where r²SCAN left them after a search in PBEsol, and corrected for its size", "program": "VASP 6.6.1, with our DFT code for the band gap and the permittivities, and pydefect 0.10.1 for the correction", "known_error": "Only two deep acceptors' levels were checked, which were 0.06 and 0.13 eV deeper than measured."}, "notes": ["Charges from +1 to −1 were calculated, in a supercell of 48 atoms whose images lie 10.5 Å apart. There, at one mean-value k-point, away from Γ, VASP relaxed seven defect structures with PBEsol, and then, with r²SCAN, the best at each charge that the defect held. A relaxation stops, often at its first step in the second functional, once it is predicted to gain under 4 meV more in the first or 8 meV in the second, and that gain is counted. One that runs out of steps may have up to 50 meV left. The size correction (after Kumagai and Oba) uses a static permittivity of 10.2 to 10.6 by axis.", "Only the nearest neighbours are listed, so longer bonds may be left out.", "The remaining notes are on the crystal's structure and ground state.", "The gap in r²SCAN is typically 20 to 30% too narrow, by our tests."], "caution": "Some of these results are doubtful; see the notes after them.", "values": {"host_band_gap_eV": 1.93, "stable_charges": null, "transition_levels": [{"charges": "+1/-1", "above_valence_band_eV": null, "below_conduction_band_eV": null}]}, "structure": {"cell": {"a": 11.771, "b": 5.752, "c": 5.788, "beta": 118.86}, "sites": [["Mg", "4c", 0.129, 0, 0.8723], ["Si", "4c", 0.127, 0.512, 0.3821], ["As", "2a", 0, 0.2937, 0], ["P", "2b", 0, 0.7171, 0.5], ["P", "4c", 0.2502, 0.2594, 0.7063]], "relaxed_in": "r²SCAN", "starting_structure": "a calculated one from the Open Quantum Materials Database"}, "ground_state": {"method": "r²SCAN", "program": "our DFT code", "energy_above_hull_meV_per_atom": 3, "magnetic_order": "none"}, "notes_on_the_results": {"notes": ["VASP then ran HSE06 on two of the defect's structures and on the perfect cell, with the atoms held. Those are the states that were stable in r²SCAN or might become so, and the hybrid hasn't tested any other charge. The valence-band top is the perfect cell's highest level, moved by r²SCAN's step from its k-point to the true top, and the gap of 1.9 eV is HSE06's by our DFT code.", "The study in r²SCAN has these doubts. At a charge of +1, but for the move of the valence-band top to HSE06's, holes are bound hardly more deeply than in the perfect crystal, if at all, and may lie on the host. So that charge isn't counted. Whether a charge more positive than −1 is stable isn't known, since that turns on an energy that this method can't give. The hybrid ran only on its structures, so a level beside a charge of +1 isn't settled here either.", "As the Fermi level rises through the gap, the defect's charge seems to go from +1 to −1. (+1/−1) isn't settled, and came out 0.32 eV above the valence-band top and 1.61 eV below the conduction-band bottom. It takes more than one electron at once (negative U), and there the charge 0 lies 0.27 eV higher by a hydrogen-like estimate.", "Counting from the valence-band top, the study from r²SCAN's energies, in the same gap, has (+1/−1) at 0.25 eV. Not all of that study's levels are settled.", "At a charge of −1, it has 2 Si at 1.85 Å and 2 Mg at 2.25 Å, where As had 2 Si at 2.35 Å and 2 Mg at 2.61 Å. At a charge of +1, it has 2 Si at 1.80 to 1.85 Å and 2 Mg at 2.24 Å, where As had 2 Si at 2.35 Å and 2 Mg at 2.61 Å, and 2 P atoms have moved 0.7 to 0.8 Å off their sites."]}, "run_times": {"this_property": ["Our DFT code, r²SCAN single point (8 atoms, 60 k-points): 11 s on 4 vCPUs (AMD EPYC).", "Our DFT code, HSE06 single point with band energies (8 atoms, 60 k-points, bands at 4 k-points): 62 s on 16 vCPUs (AMD EPYC).", "Our DFT code, r²SCAN single point with band energies (8 atoms, 5×5×5 k-mesh, bands at 4 k-points): 10 s on 4 vCPUs (AMD EPYC).", "Our DFT code, r²SCAN DFPT Γ-point phonons, permittivity and Born charges with their ground state (8 atoms, 96 k-points, further k-points of its own for the field's response): 38 s on 16 vCPUs (AMD EPYC).", "pydefect, finite-size charge corrections, 10 runs: 2 to 3 s each on 4 vCPUs (AMD EPYC), summing to 26 s.", "Its runs, timed or not, include those on the perfect crystal, and the semilocal search for the defect's structures."]}}